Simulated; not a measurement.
{"material": "amorphous SiO₂/largely crystalline HfO₂ with an oxide layer of 50% P and 50% U", "family": "dipole layers between amorphous silica and largely crystalline hafnia", "design": {"dopant": "U", "codopant": "P", "share": 50}, "added_cations_1e14_per_cm2": {"P": 3.63, "U": 3.63}, "method": "Learned potentials made this structure. NEP89 quenched the two films, and PET-MAD relaxed them, and then, with every mass set to 25 u, melted the middle of the stack at 5000 K, held it at 3200 K for 4.5 ps, cooled it to 1400 K in 9 ps and then to 100 K, and relaxed it. r²SCAN at 500 eV (PAW, Γ point, dipole correction) then relaxed it for up to 12 steps, towards 0.12 eV/Å. Atoms tagged 0 stayed where the potentials put them, and those tagged 2 moved as one body. The undoped stacks' and crystalline oxides' values were calculated beforehand in the DFT code, with the same PAW files. A threshold shift is the vacuum step of a blank, which is the same stack with a layer of HfO₂, less this stack's. In trials with P alone, no chain of bonds joined the silica to the hafnia in 3 of 16 cells. The shift of such a cell is that of two separate faces with the oxide between them, and not of a bonded gate stack.", "check_against_measurements": "This method missed its check: for six elements, differences between mean shifts were 0.32 V off, where 0.25 was allowed and predicting no change gives 0.44. That supports a large change's direction, and not its size. The other quantities are unchecked. No measured shift was compared for P. No measured shift was compared for U.", "limits": "There is no silicon channel, gate metal or fixed charge, and the layer was put at the interface by hand. The potentials have no explicit long-range electrostatics. PET-MAD's energies favour large dipoles more than r²SCAN's do, so it probably exaggerates differences between layers. The slab's free faces can set its gap. The melt's height is fixed by an assumed volume for each oxide, which the added thickness mostly repeats.", "note": "This is one small glass. Its step scatters from glass to glass by 0.6 to 1.2 V, depending on the layer, so only the mean of many is a prediction. A state's shares are as the DFT code divides it among the atoms, and another division would give other shares.", "zero_of_the_shifts": "The blank only adds HfO₂ to HfO₂, which should shift nothing, yet its vacuum step lies 0.26 ± 0.05 V from that of the stack with no layer, for an unknown cause. So the zero of these shifts is unsure by about that much, and those from the blank were mostly more negative than the measured ones.", "threshold_shift_of_all_cells_V": {"mean": -0.467, "standard_error": 0.073, "cells": 119, "mean_from_the_stack_with_no_layer": -0.19}, "r2SCAN": {"vacuum_step_hafnia_less_silica_eV": 0.209, "slab_gap_eV": 0.773, "highest_filled_state_shares": {"O": 0.96, "Si": 0.0, "Hf": 0.04, "P": 0.0, "U": 0.0}, "lowest_empty_state_shares": {"O": 0.09, "Si": 0.0, "Hf": 0.0, "P": 0.0, "U": 0.91}, "threshold_shift_V": -1.889, "largest_force_left_eV_per_angstrom": 0.13, "dopants": {"P": {"effective_coordination_number": 3.95, "oxygen_bond_angstrom": 1.533, "share_of_its_oxygens_on_Si": 0.25, "share_of_its_oxygens_on_Hf": 0.56}, "U": {"effective_coordination_number": 3.99, "oxygen_bond_angstrom": 1.976, "share_of_its_oxygens_on_Si": 0.11, "share_of_its_oxygens_on_Hf": 0.5}}, "Si_O_Si_bridges": 44, "oxygens_on_one_Si": 8, "O_O_bonds": 0}, "structure_from_the_learned_potentials": {"cell_angstrom": [10.5, 10.5, 31.0], "elements": "O O Si O O Si O Si Si O O O Si O O O O O O O O O O Si O O O O O Si Si O Si Si O O O O Si O O O O Si Si O Si Si Si O O Si Si O Si O O O Si O O O Si O Si O O Si O O O Si O O Hf O O O Hf O Hf O O O O O O Hf O O Hf O O O O O Hf O Hf O Hf O Hf O Hf Hf O Hf Hf Hf O Hf O O Hf O O Hf O Hf O Hf O O O O O O O O Hf Hf O Hf O O O O Hf O Hf O O O O O P O P O U O O U O O O O O O O O P O U O O P O U O O O O", "tags": "101110010000011110111100011001100101111000100010100000101101001000011010121221211211122112111121122211222212222121212122112212211112111222211212111111111111111111111111111111", "positions_angstrom": [[2.959, 7.585, 15.119], [4.267, 9.809, 9.044], [2.304, 2.024, 11.635], [3.15, 6.972, 21.661], [0.746, 2.484, 11.723], [1.011, 0.326, 6.997], [6.202, 9.382, 7.124], [7.796, 0.169, 12.178], [4.406, 6.244, 7.466], [1.91, 1.123, 5.895], [3.037, 5.492, 7.856], [6.726, 3.792, 5.436], [10.164, 8.204, 6.884], [1.261, 6.655, 10.044], [9.299, 0.764, 12.407], [2.307, 0.86, 12.761], [8.704, 3.239, 11.777], [7.624, 4.59, 7.854], [2.683, 9.458, 10.979], [4.184, 9.863, 13.43], [6.534, 7.036, 16.677], [2.713, 1.364, 10.203], [8.337, 10.475, 8.114], [10.288, 6.881, 9.426], [7.386, 8.302, 9.163], [1.81, 4.063, 9.595], [8.056, 9.299, 11.408], [5.408, 3.419, 7.718], [9.9, 5.67, 8.42], [2.792, 9.836, 12.567], [6.366, 6.302, 12.937], [10.489, 1.35, 7.702], [3.357, 1.663, 6.422], [1.938, 5.324, 10.612], [8.288, 2.269, 6.782], [1.155, 5.019, 12.013], [3.513, 5.505, 10.967], [1.375, 3.934, 14.46], [7.792, 7.9, 10.677], [9.252, 4.658, 5.932], [2.946, 2.609, 7.703], [0.332, 9.541, 6.271], [7.694, 6.009, 13.782], [2.288, 4.052, 8.031], [7.985, 3.82, 6.464], [8.599, 2.178, 9.418], [7.679, 2.638, 10.656], [4.647, 9.438, 7.503], [2.835, 10.351, 9.592], [0.233, 6.815, 6.249], [1.908, 10.267, 8.221], [6.268, 4.406, 8.707], [8.918, 1.454, 8.021], [4.84, 5.424, 6.1], [4.054, 4.642, 12.247], [10.433, 8.205, 8.498], [2.717, 4.499, 17.294], [6.571, 3.717, 10.137], [7.622, 9.087, 7.778], [9.18, 7.051, 10.581], [4.16, 0.255, 6.65], [5.475, 5.844, 8.674], [9.831, 2.284, 12.469], [4.175, 7.852, 7.256], [10.364, 5.351, 6.888], [8.543, 8.26, 6.725], [1.026, 4.237, 7.03], [1.676, 5.228, 13.518], [4.903, 4.799, 16.008], [4.233, 2.712, 5.506], [6.981, 1.314, 11.306], [5.255, 3.833, 6.121], [7.724, 4.486, 16.805], [6.692, 0.706, 25.504], [5.653, 2.454, 20.837], [6.695, 4.205, 25.514], [1.441, 0.704, 25.504], [9.892, 0.757, 22.003], [2.737, 9.446, 25.135], [0.006, 7.791, 21.851], [10.285, 5.919, 20.617], [9.462, 2.454, 23.744], [0.52, 9.558, 18.087], [1.379, 7.329, 19.7], [8.999, 0.531, 19.768], [9.134, 7.706, 25.556], [6.74, 5.952, 23.552], [2.535, 0.865, 19.607], [5.587, 3.284, 18.74], [6.737, 9.455, 23.546], [7.567, 3.964, 18.65], [1.132, 9.923, 20.66], [5.622, 7.693, 21.828], [6.904, 5.949, 19.294], [6.741, 2.462, 23.55], [1.594, 4.791, 19.85], [9.669, 2.531, 21.017], [1.489, 5.95, 23.552], [2.739, 2.449, 25.138], [6.693, 7.707, 25.505], [7.578, 7.803, 18.392], [10.398, 4.172, 21.837], [7.988, 9.452, 25.13], [4.209, 9.448, 23.744], [0.075, 0.703, 24.03], [7.99, 2.452, 25.134], [6.946, 10.37, 13.503], [7.989, 5.952, 25.137], [2.738, 5.947, 25.139], [0.074, 7.702, 24.031], [3.882, 7.7, 25.562], [8.127, 6.023, 15.719], [3.887, 4.198, 25.564], [9.623, 4.297, 19.242], [5.323, 7.7, 24.034], [8.495, 5.956, 21.377], [4.212, 5.95, 23.751], [9.474, 9.5, 21.165], [1.441, 7.699, 25.507], [0.078, 4.203, 24.034], [5.544, 4.271, 21.755], [5.781, 9.527, 20.953], [9.134, 0.7, 25.555], [9.46, 9.454, 23.739], [0.792, 2.097, 19.792], [3.882, 0.694, 25.557], [1.492, 2.459, 23.551], [6.654, 1.216, 15.774], [3.278, 5.275, 13.544], [5.663, 0.743, 21.938], [6.59, 5.972, 21.387], [5.328, 4.202, 24.038], [0.642, 5.99, 17.397], [4.289, 3.25, 17.108], [9.404, 7.43, 19.311], [4.214, 2.452, 23.751], [1.487, 9.45, 23.548], [9.137, 4.201, 25.558], [5.323, 0.7, 24.032], [1.757, 8.776, 13.254], [4.736, 6.716, 15.799], [1.444, 4.202, 25.512], [8.007, 1.954, 18.031], [9.462, 5.952, 23.748], [5.613, 4.876, 12.499], [0.687, 8.572, 15.511], [4.394, 8.921, 17.808], [7.731, 2.981, 20.577], [7.812, 0.635, 18.761], [5.533, 8.719, 18.884], [1.184, 3.764, 18.336], [7.681, 8.86, 20.562], [2.721, 2.161, 18.059], [2.202, 8.428, 21.347], [4.156, 1.789, 15.666], [5.392, 7.106, 13.941], [9.875, 2.568, 14.094], [0.974, 6.589, 14.044], [9.729, 4.862, 15.119], [3.389, 9.984, 18.225], [0.224, 2.934, 16.443], [3.448, 3.128, 12.039], [1.622, 7.922, 14.549], [7.822, 9.852, 17.926], [0.541, 7.803, 17.732], [3.765, 7.54, 17.589], [6.468, 0.691, 19.573], [10.488, 3.575, 15.099], [8.956, 7.47, 16.845], [5.383, 0.402, 14.813], [6.702, 7.05, 11.513], [3.75, 2.019, 20.512], [5.008, 9.307, 16.436], [3.716, 9.762, 20.727]]}, "structure_after_r2SCAN": {"cell_angstrom": [10.5, 10.5, 31.0], "elements": "O O Si O O Si O Si Si O O O Si O O O O O O O O O O Si O O O O O Si Si O Si Si O O O O Si O O O O Si Si O Si Si Si O O Si Si O Si O O O Si O O O Si O Si O O Si O O O Si O O Hf O O O Hf O Hf O O O O O O Hf O O Hf O O O O O Hf O Hf O Hf O Hf O Hf Hf O Hf Hf Hf O Hf O O Hf O O Hf O Hf O Hf O O O O O O O O Hf Hf O Hf O O O O Hf O Hf O O O O O P O P O U O O U O O O O O O O O P O U O O P O U O O O O", "tags": "101110010000011110111100011001100101111000100010100000101101001000011010121221211211122112111121122211222212222121212122112212211112111222211212111111111111111111111111111111", "positions_angstrom": [[2.927, 7.563, 14.932], [4.267, 9.809, 9.044], [2.309, 1.993, 11.618], [2.782, 6.65, 21.847], [0.738, 2.41, 11.674], [1.011, 0.326, 6.997], [6.202, 9.382, 7.124], [7.749, 0.183, 12.159], [4.406, 6.244, 7.466], [1.91, 1.123, 5.895], [3.037, 5.492, 7.856], [6.726, 3.792, 5.436], [10.164, 8.204, 6.884], [1.254, 6.637, 10.047], [9.265, 0.742, 12.378], [2.346, 0.84, 12.749], [8.706, 3.221, 11.777], [7.624, 4.59, 7.854], [2.601, 9.428, 10.945], [4.135, 9.705, 13.344], [6.398, 6.703, 16.623], [2.735, 1.346, 10.188], [8.337, 10.475, 8.114], [10.288, 6.881, 9.426], [7.386, 8.302, 9.163], [1.792, 4.043, 9.579], [7.966, 9.278, 11.445], [5.408, 3.419, 7.718], [9.9, 5.67, 8.42], [2.722, 9.789, 12.538], [6.378, 6.206, 12.898], [10.489, 1.35, 7.702], [3.357, 1.663, 6.422], [1.92, 5.294, 10.6], [8.288, 2.269, 6.782], [1.144, 4.935, 11.987], [3.494, 5.491, 10.937], [1.399, 3.937, 14.492], [7.777, 7.886, 10.681], [9.252, 4.658, 5.932], [2.946, 2.609, 7.703], [0.332, 9.541, 6.271], [7.688, 5.858, 13.739], [2.288, 4.052, 8.031], [7.985, 3.82, 6.464], [8.599, 2.178, 9.418], [7.678, 2.64, 10.651], [4.647, 9.438, 7.503], [2.827, 10.335, 9.588], [0.233, 6.815, 6.249], [1.908, 10.267, 8.221], [6.268, 4.406, 8.707], [8.918, 1.454, 8.021], [4.84, 5.424, 6.1], [4.035, 4.621, 12.211], [10.433, 8.205, 8.498], [2.842, 4.347, 17.938], [6.583, 3.727, 10.131], [7.622, 9.087, 7.778], [9.188, 7.075, 10.581], [4.16, 0.255, 6.65], [5.475, 5.844, 8.674], [9.833, 2.247, 12.447], [4.175, 7.852, 7.256], [10.364, 5.351, 6.888], [8.543, 8.26, 6.725], [1.026, 4.237, 7.03], [1.65, 5.196, 13.49], [4.555, 4.6, 15.979], [4.233, 2.712, 5.506], [6.963, 1.31, 11.25], [5.255, 3.833, 6.121], [7.547, 4.117, 16.683], [6.364, 0.192, 25.426], [5.506, 2.002, 20.751], [6.367, 3.691, 25.436], [1.113, 0.19, 25.427], [9.652, 0.183, 21.928], [2.408, 8.932, 25.058], [-0.133, 7.331, 21.76], [10.021, 5.41, 20.826], [9.134, 1.939, 23.667], [0.63, 9.379, 18.053], [1.565, 7.251, 19.548], [8.854, 0.122, 19.681], [8.806, 7.191, 25.479], [6.412, 5.438, 23.474], [2.352, 0.461, 19.4], [5.513, 2.951, 18.65], [6.409, 8.941, 23.469], [7.493, 3.637, 18.56], [1.018, 9.669, 20.624], [5.303, 7.236, 21.693], [6.773, 5.588, 19.212], [6.413, 1.948, 23.472], [1.348, 4.578, 20.05], [9.456, 1.927, 21.012], [1.161, 5.436, 23.474], [2.411, 1.935, 25.06], [6.365, 7.192, 25.428], [7.463, 7.451, 18.378], [10.048, 3.659, 21.808], [7.66, 8.938, 25.053], [3.881, 8.934, 23.667], [-0.253, 0.189, 23.953], [7.661, 1.937, 25.057], [6.88, 10.501, 13.49], [7.661, 5.438, 25.059], [2.41, 5.433, 25.062], [-0.254, 7.188, 23.953], [3.554, 7.185, 25.484], [7.997, 5.731, 15.711], [3.559, 3.684, 25.486], [9.485, 4.182, 19.13], [4.995, 7.186, 23.956], [8.19, 5.637, 21.321], [3.883, 5.436, 23.674], [9.268, 8.93, 20.933], [1.112, 7.185, 25.429], [-0.25, 3.689, 23.957], [5.285, 3.802, 21.64], [5.549, 9.091, 20.869], [8.805, 0.186, 25.478], [9.132, 8.94, 23.661], [0.626, 1.824, 19.758], [3.553, 0.18, 25.48], [1.163, 1.945, 23.473], [6.495, 0.783, 15.956], [3.257, 5.272, 13.498], [5.368, 0.29, 21.84], [6.28, 5.526, 21.312], [5.0, 3.688, 23.961], [0.706, 5.762, 17.397], [4.161, 3.042, 17.162], [9.41, 7.451, 19.352], [3.886, 1.938, 23.673], [1.159, 8.936, 23.47], [8.809, 3.686, 25.48], [4.995, 0.186, 23.954], [1.6, 8.837, 13.244], [4.599, 6.53, 15.702], [1.116, 3.688, 25.435], [7.915, 1.606, 17.976], [9.133, 5.438, 23.67], [5.598, 4.802, 12.447], [0.632, 8.44, 15.525], [4.313, 8.663, 17.668], [7.598, 2.574, 20.491], [7.672, 0.275, 18.666], [5.397, 8.368, 18.754], [1.113, 3.549, 18.468], [7.421, 8.417, 20.455], [2.448, 1.921, 17.866], [2.043, 8.18, 21.373], [4.143, 1.642, 15.581], [5.396, 6.985, 13.909], [9.944, 2.518, 14.061], [0.913, 6.563, 13.93], [9.708, 4.774, 15.113], [3.458, 9.88, 17.961], [0.223, 2.866, 16.435], [3.433, 3.111, 12.003], [1.54, 7.89, 14.485], [7.69, 9.498, 17.83], [0.552, 7.584, 17.746], [3.535, 7.359, 17.438], [6.336, 0.316, 19.488], [10.511, 3.518, 15.105], [8.882, 7.039, 16.932], [5.274, 0.142, 14.842], [6.712, 6.983, 11.488], [3.609, 1.615, 20.244], [4.995, 8.919, 16.285], [3.541, 9.388, 20.467]]}, "run_times": ["melt and quench of 2 cells with the learned potential PET-MAD, 64 runs (174 atoms): 2,369 to 5,615 s each on 4 vCPUs (AMD EPYC, Intel Xeon).", "r²SCAN relaxation, 128 runs (174 atoms): 483 to 8,116 s each on 16 vCPUs (AMD EPYC, Intel Xeon).", "HSE06 single point, 4 runs (174 atoms): 619 to 844 s each on 16 vCPUs (AMD EPYC)."]}